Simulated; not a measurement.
{"formula": "AuZn", "space_group": "P2/m", "property": "optical response and colour of a metal", "method": {"name": "r²SCAN", "program": "dft", "known_error": "In our tests on 21 metals, its reflectance near 633 nm missed the measured one by 4 percentage points in the median, but by 19 to 28 in copper, TiN and AuAl₂, and in an earlier test by 38 in VN."}, "notes": ["The spectrum is that of independent particles, without local fields or spin–orbit coupling. The free electrons' damping isn't calculated, but taken as 0.1 eV. The transitions between bands are smeared by 0.1 eV, and their lifetimes, which would smooth peaks and dips, are left out.", "A reflectance is a flat surface's at normal incidence, and the colour is that of its mirror reflection in daylight. They and ε are means over polarisations. The film is free-standing and has that mean ε, and the sunlight is AM1.5G. The sphere is far smaller than the wavelength, and a value for a range is a mean over photon energy. The dip is the lowest clear local minimum from 390 to 750 nm, and its place is only rough.", "r²SCAN puts the filled d bands of Au too high, so any transitions from them begin too low, in a true metal by some tenths of an eV.", "The lowest plasmon is taken as the first energy at which ε₁ rises through zero with an ε₂ under 2, or under 5 if that zero is sharp.", "The remaining notes are on the crystal's structure and ground state.", "A real form can lie above another if it is made at high pressure or temperature. DFT can also misrank two forms, as r²SCAN puts rutile above anatase, and hcp Co above bcc."], "structure": {"cell": {"a": 4.477, "b": 3.128, "c": 7.069, "beta": 108.84}, "sites": [["Au", "1a", 0, 0, 0], ["Au", "2m", 0.3155, 0, 0.6678], ["Zn", "1e", 0.5, 0.5, 0], ["Zn", "2n", 0.1864, 0.5, 0.3343]], "relaxed_in": "r²SCAN", "starting_structure": "a calculated one from the Open Quantum Materials Database"}, "values": {"unscreened_plasma_energy_of_free_electrons_eV": 9.4, "least_unscreened_plasma_energy_over_polarisations_eV": 9.22, "polarisation_of_plasmon_and_onset": "none, as they are those of the mean ε", "lowest_plasmon_eV": null, "interband_onset_eV": null, "reflectance_percent": {"450 nm": 66, "550 nm": 66, "633 nm": 69, "650 nm": 73}, "permittivity_at_633_nm": {"ε1": -11, "ε2": 11}, "dip_in_reflectance": {"wavelength_nm": 510, "reflectance_percent": 65}, "interband_ε2": {"0.5 eV": 16, "0.75 eV": 20, "1 eV": 13, "1.25 eV": 5.9, "1.5 eV": 4.9, "2 eV": 11, "3 eV": 10, "5 eV": 3.5}, "plasmonic_quality_−ε1/ε2_at_633_nm": 1.0, "colour_CIELAB": {"L*": 85, "a*": 2, "b*": -1, "C*": 2}, "sunlight_absorbed_by_an_opaque_piece_percent": 18, "daylight_through_a_10_nm_film_percent": 27, "width_of_hyperbolic_range_eV": 0.0, "absorption_of_a_small_sphere_in_water_um2_per_um3": {"400 to 700 nm": 15, "700 to 1350 nm": 1.4}, "mean_interband_ε2_from_800_to_2500_nm": 12}, "ground_state": {"method": "r²SCAN", "program": "dft", "energy_above_hull_meV_per_atom": 10, "magnetic_order": "none"}, "notes_on_the_results": {"notes": ["The free electrons' plasma energy is 9.40 eV (9.5 along b, 9.4 at 3° from a and 9.2 nearly perpendicular to the ab plane). The mean ε₁ first rises through zero at 6.20 eV, but with an ε₂ of 3.4 that is too damped to count as a plasmon. With such a loss a zero counts only if its width is under a fifth of its energy, and this one's width is more than that energy. The mean ε has no plasmon up to 21 eV.", "Up to 8 eV, the mean ε₂ of the transitions between bands has a local peak of 13 at 2.4 eV. It is already over 1 at 0.3 eV, the lowest energy that is looked at, so no onset is given.", "Between 0.5 and 5 eV, a small sphere of it in water absorbs with its most prominent peak at 4.19 eV, where its cross-section for each volume is 126 μm² per μm³ and ε is −3.4 + 3.5i. The sphere's plasmon needs ε₁ near −3.5 and a small ε₂.", "The remaining notes are on the crystal's structure and ground state.", "The crystal lies 10 meV per atom above another structure of this formula, one built by analogy with a form of AuBe, in space group P2_13."]}, "run_times": {"this_property": ["r²SCAN single point with independent-particle optics (6 atoms, 600 k-points, 150-point k-mesh for the optics, 77 bands, k·p interpolation between the k-points): 91 s on 4 vCPUs (Intel Xeon)."]}}